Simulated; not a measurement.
{"material": "amorphous Al₀.₆Hf₀.₄O₁.₇ on GaN", "family": "amorphous insulators on GaN and silicon carbide", "design": {"channel": "GaN", "host": "Al", "guest": "Hf", "share": 0.4, "nitrogen": 0}, "what": "band alignment of amorphous Al₀.₆Hf₀.₄O₁.₇ on GaN(0001)", "method": "The line-up is the mean of 10 stacks in r²SCAN, and the insulator's edges are the median of 6 vibrating cells in dielectric-dependent PBE0. All were quenched with the learned potential PET-MAD. The channel's edges are HSE06's, with spin–orbit coupling. The code is our DFT code, but for the channel's lattice and spin–orbit shift and the permittivity, which are VASP's. The interfaces are abrupt, with no interlayer. A stack has a gap if r²SCAN gives it over 0.3 eV at its one k-point. The others are averaged in, and the barriers are unsound if they are the majority. The optical permittivity is from r²SCAN in VASP.", "check_against_measurements": {"summary": "Barriers for holes were compared with 18 photoemission values from three groups, mostly of simple oxides on GaN. A change of insulator within one group's values was 0.63 eV off, against 1.03 eV for predicting no change, but among the metal oxides alone it was hardly better than predicting no change. Barriers for electrons failed the same check (1.6 eV off, no better than no change), and oxynitrides, the interface's own dipole and the other properties are unchecked.", "properties": {"barrier for holes": {"bar": "missed, with an error in a change of 0.63 eV, where 0.5 was allowed and predicting no change gives 1.03", "least_change_taken_as_resolved": "0.65 eV"}}, "failed": {"barrier for electrons": "an error in a change of 1.63 eV, against a bar of 0.50 and 1.60 for predicting no change"}}, "known_limit": "Against 12 measured cases on GaN and SiC, ten of this method's conduction edges were within about 0.8 eV, as often high as low. MgO's was about 3 eV too low, and that of an oxide of Al and Ti 1.5 eV too high. So a change in the barrier for electrons between insulators was no better than predicting none.", "caveats": ["By our own rule, a cell is partly crystallised if its cations' strongest Bragg peak is over half a perfect crystal's. Glassy ones have 0.15 to 0.4 of it, and some lie between.", "The hybrid's gaps of these glasses can miss those of real films by about 2 eV either way. Silica's is 9.9 eV against a measured 8.9 (Afanas'ev and Stesmans, 2000), and MgO's barriers on GaN are 2.3 eV for holes and 0.1 for electrons, against a measured 1.2 and 2.8 (Supardan and colleagues, 2019)."], "against_photoemission": "This very pair wasn't compared. In the check's Al₂O₃ on GaN, the insulator's conduction edge over the channel's valence edge is 0.13 eV above the median of 3 series of measurements (whose values span 0.8 eV), and the barrier for holes is within 0.1 eV of the median of 2 series of measurements (whose values span 0.8 eV). In the check's Al₀.₆₄Ti₀.₃₆O₁.₆₈ on GaN, the insulator's conduction edge over the channel's valence edge is 1.55 eV above one group's measured value, and the barrier for holes is 0.66 eV above one group's measured value. This design may miss by another amount.", "percent_of_stacks_with_a_gap": 100.0, "channel_gap_ev": 3.154, "values": {"electron_barrier_ev": 2.363, "hole_barrier_ev": 1.295, "insulator_gap_ev": 6.812, "density_g_cm3": 5.74, "optical_permittivity": 3.253}, "standard_errors_of_sampling": {"electron_barrier_ev": 0.131, "hole_barrier_ev": 0.15, "insulator_gap_ev": 0.089, "density_g_cm3": 0.064, "optical_permittivity": 0.026}, "partly_crystallised_but_counted_with_the_rest": {"stacks": "0 of 10", "cells_of_the_glass": "0 of 6"}, "definitions": "The barrier for holes is the channel's valence edge less the insulator's, and that for electrons is the insulator's conduction edge less the channel's. By our own rule, the glass's valence edge passes over one filled level for every 20 anions, which in oxides usually puts it 0.2 to 0.7 eV under the highest, and with nitrogen can put it further. Its conduction edge passes over up to as many empty levels that are spread over fewer than ten atoms.", "run_times": ["r²SCAN and HSE06 on the channel's crystal in our DFT code (4 atoms): 11 s on 16 vCPUs (Intel Xeon).", "melt, quench and vibrations of the glass with PET-MAD, 6 runs (108 atoms): 1,012 to 2,528 s each on 4 vCPUs (AMD EPYC, Intel Xeon).", "r²SCAN relaxation of the glass in our DFT code, 6 runs (108 atoms): 90 to 277 s each on 16 vCPUs (AMD EPYC, Intel Xeon).", "levels of the glass in our DFT code, once with HSE06 and twice with dielectric-dependent PBE0, 6 runs (108 atoms): 257 to 540 s each on 16 vCPUs (AMD EPYC, Intel Xeon).", "melt and quench of the insulator on the channel with PET-MAD, 10 runs (293 atoms): 744 to 1,775 s each on 16 vCPUs (AMD EPYC, Intel Xeon).", "r²SCAN relaxation of the stack in our DFT code, 10 runs (383 atoms): 344 to 1,208 s each on 16 vCPUs (AMD EPYC, Intel Xeon)."]}